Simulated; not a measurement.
{"formula": "PtGeO4", "space_group": "P2/m", "property": "spin–orbit splittings at the band edges", "method": {"name": "r²SCAN with spin–orbit coupling", "program": "dft", "known_error": "In our tests on 11 semiconductors with no atom heavier than tellurium, r²SCAN's split-off energies were typically 5% under the measured ones (in Carrier and Wei, arXiv:cond-mat/0403409), while its gaps are usually too narrow, and its spin splittings have had only one test against measurement (Sakano et al., arXiv:1205.3005)."}, "notes": ["The bands, and so the gap, were made self-consistent with spin–orbit coupling, with no atom moved.", "The crystal has an inversion, which with time reversal keeps every level twofold, so no band's spins are split.", "Coordinates of k are in the reciprocal axes of the conventional cell."], "caution": "The crystal's structure or ground state is in some doubt; see the notes after the results.", "values": {"r²SCAN_gap_without_the_coupling_eV": 0.39, "r²SCAN_gap_with_the_coupling_eV": 0.58, "valence_top_at": "near k = (0.41, 0, −0.39)", "conduction_bottom_at": "zone-boundary point k = (0.5, 0, −0.5)", "valence_spin_splitting_meV": 0, "valence_spin_splitting_coefficient_α_eV_Å": 0, "conduction_spin_splitting_meV": 0, "conduction_spin_splitting_coefficient_α_eV_Å": 0}, "structure": {"cell": {"a": 4.441, "b": 3.027, "c": 4.512, "beta": 90.16}, "sites": [["Pt", "1a", 0, 0, 0], ["Ge", "1h", 0.5, 0.5, 0.5], ["O", "2m", 0.3041, 0, 0.6741], ["O", "2n", 0.2172, 0.5, 0.1892]], "relaxed_in": "r²SCAN", "starting_structure": "a calculated one from the Open Quantum Materials Database"}, "ground_state": {"method": "r²SCAN", "program": "dft", "energy_above_hull_meV_per_atom": 41, "magnetic_order": "none"}, "notes_on_the_results": {"notes": ["Without the coupling, neither edge is a threefold level that lies clear of the other bands, so no split-off energy is given.", "The remaining notes are on the crystal's structure and ground state.", "In r²SCAN, a gap as narrow as this crystal's is often half the real one, or less."]}, "run_times": {"this_property": ["r²SCAN+SOC single point with band energies (6 atoms, 216 k-points, with a search for the band edges over many further k-points): 9 s on 16 vCPUs (AMD EPYC)."]}}